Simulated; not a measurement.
{"material": "Y₀.₅Bi₀.₅ScO₃/SrTiO₃ on BiAl₀.₇₅Y₀.₂₅O₃(001)", "family": "junctions of perovskite oxides", "design": {"substrate": "BiAl0.75Y0.25O3", "face": "001", "first": "Y0.5Bi0.5ScO3", "second": "SrTiO3"}, "junction": "Y₀.₅Bi₀.₅ScO₃/SrTiO₃ on BiAl₀.₇₅Y₀.₂₅O₃(001)", "structure": "perovskite", "substrate": "BiAl₀.₇₅Y₀.₂₅O₃", "face": "(001)", "method": {"program": "dft", "version": "0.2.0 for most permittivities and relaxations of superlattices", "settings": "PAW at 520 eV. Each layer is relaxed in r²SCAN as a strained bulk crystal. Its band edges are those of a dielectric-dependent hybrid, which is PBE0 with its share of exact exchange set once to the inverse of the layer's electronic permittivity in r²SCAN. r²SCAN adds the shifts from a finer k-mesh and from spin–orbit coupling. The potentials at the atoms of an r²SCAN superlattice line up the two layers, whose middles are held while the interfaces relax, and the barriers are the mean of its two interfaces'."}, "check_against_measurements": {"summary": "The barrier for holes was compared with five measured junctions (Schafranek et al., 2011; Treske et al., 2015; Baniecki et al., 2017; Kim et al., 2019; Hoffmann et al., 2026), which are too few for a verdict. Two of the five are photoemission values that their authors think 0.3 and 0.4 eV too small, and two more junctions were left out since laboratories disagree. Its mean error was 0.58 eV in a value, more than the measured values' mean size of 0.34 eV, and 0.43 eV in a change between two junctions, which beats predicting no change (0.73 eV) only through one of the five. Two barriers calculated as 1.1 eV were measured as 0.16 and 0.30 eV, and one calculated as −0.54 eV as 0.15 eV. HSE06, which hadn't been chosen beforehand, did better on the same five, with 0.37 eV in a value and 0.16 eV in a change. The barrier for electrons did worse than predicting no change, with a mean error of 1.2 eV on six junctions, whose values were derived from valence offsets and gaps, or from tunnelling fits that their authors call underestimates (Kim et al., 2017 and 2019; Cho et al., 2021). Alloys and the gaps are unchecked.", "properties": {"barrier for holes": {"bar": "missed, with too few cases, an error in a change of 0.43 eV, against a bar of 0.35 and 0.73 for predicting no change, and an error in a value of 0.58 eV, against a bar of 0.17", "least_change_taken_as_resolved": "0.75 eV"}}, "failed": {"barrier for electrons": "an error in a change of 0.83 eV, against a bar of 0.13 and 0.27 for predicting no change"}}, "warnings": "An alloy is one small ordered cell, the interfaces are undoped, and the atoms don't vibrate. Whether a layer could be grown, or would relax its strain, separate or take another structure, is untested. Each bulk layer keeps a centre of inversion, so a ferroelectric is calculated unpolarised. The superlattice's free planes can polarise. In five junctions with a titanate, barring their moves in the plane changed the r²SCAN line-up by up to 0.05 eV. Relaxed in the DFT code's r²SCAN, eleven alloys' lattice constants lay from 0.1% below to 0.8% above the interpolated ones, so an alloy's strains can be out by that much. Two B cations in equal amounts are in rock-salt order, whose gap may be far from a random alloy's. The layers share an AO plane at one interface and a BO₂ plane at the other, and the barriers are the mean of the two. Those planes leave no charge even where the cations' valences differ, so any electron gas is left out.", "definitions": "The barrier for electrons is the second layer's conduction edge less the first's, and that for holes is the first's valence edge less the second's. Of the four methods, the last is the result, and the only one that the check against measurements speaks of. The substrate only sets the lattice in the plane. Strain is positive under tension, against a lattice that in an alloy is interpolated linearly between calculated ones.", "barriers_from_the_first_layer_into_the_second_eV": {"r²SCAN": {"electrons": -2.316, "holes": 0.972}, "HSE06": {"electrons": -2.227, "holes": 1.195}, "dielectric-dependent hybrid": {"electrons": -2.294, "holes": 1.043}, "that hybrid with spin–orbit coupling": {"electrons": -1.721, "holes": 1.037}}, "calculated_alignment": "staggered (type II)", "layers": [{"material": "Y₀.₅Bi₀.₅ScO₃", "is_an_ordered_model_of_an_alloy": true, "strains_along_the_cell_vectors_in_the_plane_percent": [-2.32, -2.32], "principal_strains_in_the_plane_percent": [-2.32, -2.32], "strain_along_the_growth_percent": 2.25, "mean_bonds_A": {"Sc–O": 2.092}, "mean_B_O_B_angles_degrees": {"in the plane": 141.3, "across the plane": 142.6}, "electronic_permittivity_r2scan": 5.15, "share_of_exact_exchange": 0.194, "orbitals_of_the_edges_r2scan": {"valence": {"O 2p": 0.808, "Bi 6s": 0.183}, "conduction": {"O 2s": 0.052, "O 2p": 0.091, "Sc 4s": 0.006, "Sc 3d": 0.396, "Y 4d": 0.103, "Bi 6p": 0.349}}, "gap_eV": {"r²SCAN": 3.672, "HSE06": 4.439, "dielectric-dependent hybrid": 4.732, "that hybrid with spin–orbit coupling": 4.148}, "structure_before_relaxing_A": {"symbols": ["O", "O", "O", "O", "O", "O", "O", "O", "O", "O", "O", "O", "Sc", "Sc", "Sc", "Sc", "Y", "Bi", "Y", "Bi"], "cell": [[5.505, 0.0, 0.0], [0.0, 5.505, 0.0], [0.0, 0.0, 8.083259]], "positions": [[1.238625, 1.513875, -0.202094], [3.991125, 1.238625, 0.202094], [1.513875, 4.266375, -0.202094], [4.266375, 3.991125, 0.202094], [0.275232, 0.0, 2.020815], [2.477268, 2.7525, 2.020815], [1.238625, 1.513875, 4.243724], [3.991125, 1.238625, 3.839535], [1.513875, 4.266375, 4.243724], [4.266375, 3.991125, 3.839535], [-0.275232, 0.0, 6.062445], [3.027732, 2.7525, 6.062445], [0.0, 0.0, 0.0], [2.7525, 2.7525, 0.0], [0.0, 0.0, 4.04163], [2.7525, 2.7525, 4.04163], [2.7525, 0.0, 2.020815], [0.0, 2.7525, 2.020815], [2.7525, 0.0, 6.062445], [0.0, 2.7525, 6.062445]]}, "structure_after_relaxing_A": {"symbols": ["O", "O", "O", "O", "O", "O", "O", "O", "O", "O", "O", "O", "Sc", "Sc", "Sc", "Sc", "Y", "Bi", "Y", "Bi"], "cell": [[5.505, 0.0, 0.0], [0.0, 5.505, 0.0], [0.0, 0.0, 8.14926]], "positions": [[1.100729, 1.648402, 7.596252], [3.780941, 1.042589, 0.497559], [1.724059, 4.462411, 7.651701], [4.404271, 3.856598, 0.553008], [0.685835, 0.153502, 2.037315], [2.134706, 3.024474, 2.037315], [1.100729, 1.648402, 4.627638], [3.780941, 1.042589, 3.577071], [1.724059, 4.462411, 4.572189], [4.404271, 3.856598, 3.521622], [4.819165, -0.153502, 6.111945], [3.370294, 2.480526, 6.111945], [0.0, 0.0, -0.0], [2.7525, 2.7525, -0.0], [0.0, 0.0, 4.07463], [2.7525, 2.7525, 4.07463], [2.849818, -0.284117, 2.037315], [-0.083019, 2.52312, 2.037315], [2.655182, 0.284117, 6.111945], [0.083019, 2.98188, 6.111945]]}}, {"material": "SrTiO₃", "is_an_ordered_model_of_an_alloy": false, "strains_along_the_cell_vectors_in_the_plane_percent": [-0.34, -0.34], "principal_strains_in_the_plane_percent": [-0.34, -0.34], "strain_along_the_growth_percent": 0.36, "mean_bonds_A": {"Ti–O": 1.954}, "mean_B_O_B_angles_degrees": {"in the plane": 171.5, "across the plane": 179.9}, "electronic_permittivity_r2scan": 5.64, "share_of_exact_exchange": 0.177, "orbitals_of_the_edges_r2scan": {"valence": {"O 2p": 0.993, "Ti 3d": 0.007}, "conduction": {"O 2p": 0.008, "Ti 3d": 0.992}}, "gap_eV": {"r²SCAN": 2.329, "HSE06": 3.407, "dielectric-dependent hybrid": 3.481, "that hybrid with spin–orbit coupling": 3.465}, "structure_before_relaxing_A": {"symbols": ["O", "O", "O", "O", "O", "O", "O", "O", "O", "O", "O", "O", "Ti", "Ti", "Ti", "Ti", "Sr", "Sr", "Sr", "Sr"], "cell": [[5.505, 0.0, 0.0], [0.0, 5.505, 0.0], [0.0, 0.0, 7.828166]], "positions": [[1.238625, 1.513875, -0.195707], [3.991125, 1.238625, 0.195707], [1.513875, 4.266375, -0.195707], [4.266375, 3.991125, 0.195707], [0.275246, 0.0, 1.957042], [2.477254, 2.7525, 1.957042], [1.513875, 1.238625, 4.10979], [4.266375, 1.513875, 3.718376], [1.238625, 3.991125, 4.10979], [3.991125, 4.266375, 3.718376], [-0.275246, 0.0, 5.871125], [3.027746, 2.7525, 5.871125], [0.0, 0.0, 0.0], [2.7525, 2.7525, 0.0], [0.0, 0.0, 3.914083], [2.7525, 2.7525, 3.914083], [2.7525, 0.0, 1.957042], [0.0, 2.7525, 1.957042], [2.7525, 0.0, 5.871125], [0.0, 2.7525, 5.871125]]}, "structure_after_relaxing_A": {"symbols": ["O", "O", "O", "O", "O", "O", "O", "O", "O", "O", "O", "O", "Ti", "Ti", "Ti", "Ti", "Sr", "Sr", "Sr", "Sr"], "cell": [[5.505, 0.0, 0.0], [0.0, 5.505, 0.0], [0.0, -0.000285, 7.840064]], "positions": [[1.274144, 1.478065, 7.839216], [4.026644, 1.27415, 0.000848], [1.478356, 4.230565, 7.839216], [4.230856, 4.02665, 0.000848], [0.001187, -7.1e-05, 1.960016], [2.751313, 2.752429, 1.960016], [1.478356, 1.274008, 3.92088], [4.230856, 1.478207, 3.919184], [1.274144, 4.026508, 3.92088], [4.026644, 4.230707, 3.919184], [5.503813, -0.000213, 5.880048], [2.753687, 2.752287, 5.880048], [-0.0, 0.0, -0.0], [2.7525, 2.7525, -0.0], [-0.0, -0.000142, 3.920032], [2.7525, 2.752358, 3.920032], [2.752419, -7.1e-05, 1.960016], [8.1e-05, 2.752429, 1.960016], [2.752581, -0.000213, 5.880048], [-8.1e-05, 2.752287, 5.880048]]}}], "superlattice": {"thicknesses_A": {"SrTiO₃": 21.6, "Y₀.₅Bi₀.₅ScO₃": 26.5}, "atoms_held": [1, 3, 6, 8, 11, 14, 17, 20, 23, 26, 29, 31, 34, 36, 39, 42, 45, 48, 51, 53, 56, 59, 63, 66, 70, 73, 76, 79, 82, 85, 89, 92, 95, 98, 102, 105, 108, 111, 115, 118], "structure_before_relaxing_A": {"symbols": ["O", "O", "O", "O", "O", "O", "O", "O", "O", "O", "O", "O", "O", "O", "O", "O", "O", "O", "O", "O", "O", "O", "O", "O", "O", "O", "O", "O", "O", "O", "O", "O", "O", "Ti", "Ti", "Ti", "Ti", "Ti", "Ti", "Ti", "Ti", "Ti", "Ti", "Ti", "Sr", "Sr", "Sr", "Sr", "Sr", "Sr", "Sr", "Sr", "Sr", "Sr", "Sr", "O", "O", "O", "O", "O", "O", "O", "O", "O", "O", "O", "O", "O", "O", "O", "O", "O", "O", "O", "O", "O", "O", "O", "O", "O", "O", "O", "O", "O", "O", "O", "O", "O", "O", "O", "O", "O", "O", "O", "Sc", "Sc", "Sc", "Sc", "Sc", "Sc", "Sc", "Sc", "Sc", "Sc", "Sc", "Sc", "Sc", "Y", "Y", "Y", "Bi", "Bi", "Bi", "Y", "Y", "Y", "Y", "Bi", "Bi", "Bi"], "cell": [[5.505, 0.0, 0.0], [0.0, 5.505, 0.0], [0.0, -0.000784, 48.045271]], "positions": [[1.274144, 1.477566, 48.044423], [1.274144, 1.478065, 7.839216], [1.274144, 1.47778, 15.67928], [4.026644, 1.273865, 7.840912], [4.026644, 1.27358, 15.680976], [1.478356, 4.230066, 48.044423], [1.478356, 4.230565, 7.839216], [1.478356, 4.23028, 15.67928], [4.230856, 4.026365, 7.840912], [4.230856, 4.02608, 15.680976], [0.001187, 5.504929, 1.960016], [0.001187, 5.504644, 9.80008], [0.001187, 5.504359, 17.640144], [2.751313, 2.752429, 1.960016], [2.751313, 2.752144, 9.80008], [2.751313, 2.751859, 17.640144], [1.478356, 1.274008, 3.92088], [1.478356, 1.273723, 11.760944], [1.478356, 1.273438, 19.601008], [4.230856, 1.478207, 3.919184], [4.230856, 1.477922, 11.759248], [4.230856, 1.477637, 19.599312], [1.274144, 4.026508, 3.92088], [1.274144, 4.026223, 11.760944], [1.274144, 4.025938, 19.601008], [4.026644, 4.230707, 3.919184], [4.026644, 4.230422, 11.759248], [4.026644, 4.230137, 19.599312], [5.503813, 5.504787, 5.880048], [5.503813, 5.504502, 13.720112], [2.753687, 2.752287, 5.880048], [2.753687, 2.752002, 13.720112], [2.753687, 2.751717, 21.560176], [0.0, -0.0, -0.0], [0.0, 5.504715, 7.840064], [0.0, 5.50443, 15.680128], [2.7525, 2.752215, 7.840064], [2.7525, 2.75193, 15.680128], [0.0, 5.504858, 3.920032], [0.0, 5.504573, 11.760096], [0.0, 5.504288, 19.60016], [2.7525, 2.752358, 3.920032], [2.7525, 2.752073, 11.760096], [2.7525, 2.751788, 19.60016], [2.752419, 5.504929, 1.960016], [2.752419, 5.504644, 9.80008], [2.752419, 5.504359, 17.640144], [8.1e-05, 2.752429, 1.960016], [8.1e-05, 2.752144, 9.80008], [8.1e-05, 2.751859, 17.640144], [2.752581, 5.504787, 5.880048], [2.752581, 5.504502, 13.720112], [5.504919, 2.752287, 5.880048], [5.504919, 2.752002, 13.720112], [5.504919, 2.751717, 21.560176], [1.100729, 1.647618, 23.044483], [1.100729, 1.647618, 31.193743], [1.100729, 1.647618, 39.343003], [3.780941, 1.041805, 24.09505], [3.780941, 1.041805, 32.24431], [3.780941, 1.041805, 40.39357], [3.780941, 1.042589, 0.497559], [1.724059, 4.461627, 23.099932], [1.724059, 4.461627, 31.249192], [1.724059, 4.461627, 39.398452], [4.404271, 3.855814, 24.150499], [4.404271, 3.855814, 32.299759], [4.404271, 3.855814, 40.449019], [4.404271, 3.856598, 0.553008], [0.685835, 0.152718, 25.634806], [0.685835, 0.152718, 33.784066], [0.685835, 0.152718, 41.933326], [2.134706, 3.02369, 25.634806], [2.134706, 3.02369, 33.784066], [2.134706, 3.02369, 41.933326], [1.100729, 1.647618, 28.225129], [1.100729, 1.647618, 36.374389], [1.100729, 1.647618, 44.523649], [3.780941, 1.041805, 27.174562], [3.780941, 1.041805, 35.323822], [3.780941, 1.041805, 43.473082], [1.724059, 4.461627, 28.16968], [1.724059, 4.461627, 36.31894], [1.724059, 4.461627, 44.4682], [4.404271, 3.855814, 27.119113], [4.404271, 3.855814, 35.268373], [4.404271, 3.855814, 43.417633], [4.819165, 5.350714, 21.560176], [4.819165, 5.350714, 29.709436], [4.819165, 5.350714, 37.858696], [4.819165, 5.350714, 46.007956], [3.370294, 2.479742, 29.709436], [3.370294, 2.479742, 37.858696], [3.370294, 2.479742, 46.007956], [0.0, 5.504216, 23.597491], [0.0, 5.504216, 31.746751], [0.0, 5.504216, 39.896011], [2.7525, 2.751716, 23.597491], [2.7525, 2.751716, 31.746751], [2.7525, 2.751716, 39.896011], [2.7525, 2.7525, 0.0], [0.0, 5.504216, 27.672121], [0.0, 5.504216, 35.821381], [0.0, 5.504216, 43.970641], [2.7525, 2.751716, 27.672121], [2.7525, 2.751716, 35.821381], [2.7525, 2.751716, 43.970641], [2.849818, 5.220099, 25.634806], [2.849818, 5.220099, 33.784066], [2.849818, 5.220099, 41.933326], [5.421981, 2.522336, 25.634806], [5.421981, 2.522336, 33.784066], [5.421981, 2.522336, 41.933326], [2.655182, 0.283333, 21.560176], [2.655182, 0.283333, 29.709436], [2.655182, 0.283333, 37.858696], [2.655182, 0.283333, 46.007956], [0.083019, 2.981096, 29.709436], [0.083019, 2.981096, 37.858696], [0.083019, 2.981096, 46.007956]]}, "structure_after_relaxing_A": {"symbols": ["O", "O", "O", "O", "O", "O", "O", "O", "O", "O", "O", "O", "O", "O", "O", "O", "O", "O", "O", "O", "O", "O", "O", "O", "O", "O", "O", "O", "O", "O", "O", "O", "O", "Ti", "Ti", "Ti", "Ti", "Ti", "Ti", "Ti", "Ti", "Ti", "Ti", "Ti", "Sr", "Sr", "Sr", "Sr", "Sr", "Sr", "Sr", "Sr", "Sr", "Sr", "Sr", "O", "O", "O", "O", "O", "O", "O", "O", "O", "O", "O", "O", "O", "O", "O", "O", "O", "O", "O", "O", "O", "O", "O", "O", "O", "O", "O", "O", "O", "O", "O", "O", "O", "O", "O", "O", "O", "O", "O", "Sc", "Sc", "Sc", "Sc", "Sc", "Sc", "Sc", "Sc", "Sc", "Sc", "Sc", "Sc", "Sc", "Y", "Y", "Y", "Bi", "Bi", "Bi", "Y", "Y", "Y", "Y", "Bi", "Bi", "Bi"], "cell": [[5.505, 0.0, 0.0], [0.0, 5.505, 0.0], [0.0, -0.000784, 48.045271]], "positions": [[1.088665, 1.568656, 47.614247], [1.274144, 1.478065, 7.839216], [1.280661, 1.453421, 15.655875], [4.026644, 1.273865, 7.840912], [4.044206, 1.285711, 15.712842], [1.630264, 4.470595, 47.595819], [1.478356, 4.230565, 7.839216], [1.457748, 4.203779, 15.644627], [4.230856, 4.026365, 7.840912], [4.198169, 4.038377, 15.71274], [0.183521, 5.542819, 1.923079], [0.001187, 5.504644, 9.80008], [0.085112, 5.454128, 17.648852], [2.56533, 2.787177, 1.996609], [2.751313, 2.752144, 9.80008], [2.64228, 2.7165, 17.652365], [1.423562, 1.319305, 4.008087], [1.478356, 1.273723, 11.760944], [1.577967, 1.093603, 19.802021], [4.165388, 1.418451, 3.855682], [4.230856, 1.477922, 11.759248], [4.328287, 1.530278, 19.427581], [1.307713, 4.077935, 4.009489], [1.274144, 4.026223, 11.760944], [1.199229, 3.911088, 19.695126], [4.082232, 4.178501, 3.850942], [4.026644, 4.230422, 11.759248], [3.881457, 4.309476, 19.57888], [5.449167, 5.50995, 5.881357], [5.503813, 5.504502, 13.720112], [2.798254, 2.760766, 5.890547], [2.753687, 2.752002, 13.720112], [3.003299, 2.513901, 21.508411], [-0.117356, 0.02237, -0.071005], [0.0, 5.504715, 7.840064], [0.009112, 5.537658, 15.685103], [2.7525, 2.752215, 7.840064], [2.746465, 2.784081, 15.682065], [0.010033, 5.463957, 3.914387], [0.0, 5.504573, 11.760096], [-0.013877, 5.592849, 19.627617], [2.736401, 2.713535, 3.910887], [2.7525, 2.752073, 11.760096], [2.745802, 2.841538, 19.622626], [2.725225, 5.463368, 2.032431], [2.752419, 5.504644, 9.80008], [2.749252, 5.556178, 17.629642], [0.000606, 2.692976, 2.049149], [8.1e-05, 2.752144, 9.80008], [0.00307, 2.809507, 17.591777], [2.758355, 5.48807, 5.88849], [2.752581, 5.504502, 13.720112], [5.495889, 2.734906, 5.891935], [5.504919, 2.752002, 13.720112], [5.494724, 2.866082, 21.559157], [0.97401, 1.776677, 23.396926], [1.100729, 1.647618, 31.193743], [1.110284, 1.64582, 39.33979], [3.736115, 0.980417, 23.853478], [3.780941, 1.041805, 32.24431], [3.800184, 1.058235, 40.408803], [3.853039, 1.01922, 0.141218], [1.790793, 4.519891, 23.038689], [1.724059, 4.461627, 31.249192], [1.72539, 4.461697, 39.394625], [4.422875, 3.848073, 24.056606], [4.404271, 3.855814, 32.299759], [4.399775, 3.871159, 40.462008], [4.534967, 3.834674, 0.139245], [0.706091, 0.114374, 25.642613], [0.685835, 0.152718, 33.784066], [0.709732, 0.154744, 41.93361], [2.1567, 3.061338, 25.628448], [2.134706, 3.02369, 33.784066], [2.135624, 3.031021, 41.931429], [1.121236, 1.64004, 28.217818], [1.100729, 1.647618, 36.374389], [1.143138, 1.618559, 44.565041], [3.777975, 1.051648, 27.128823], [3.780941, 1.041805, 35.323822], [3.819924, 1.055661, 43.473371], [1.691242, 4.433885, 28.209207], [1.724059, 4.461627, 36.31894], [1.749525, 4.468081, 44.482932], [4.382671, 3.894562, 27.06305], [4.404271, 3.855814, 35.268373], [4.413589, 3.866568, 43.429609], [5.108118, 5.498311, 21.523853], [4.81262, 5.354307, 29.703647], [4.819165, 5.350714, 37.858696], [4.896956, 5.369272, 46.022169], [3.37562, 2.480666, 29.70278], [3.370294, 2.479742, 37.858696], [3.335091, 2.515241, 45.969329], [0.108292, 5.49836, 23.636453], [0.0, 5.504216, 31.746751], [0.009875, 5.508919, 39.894406], [2.698752, 2.750671, 23.614345], [2.7525, 2.751716, 31.746751], [2.751212, 2.756532, 39.897208], [2.784902, 2.810374, -0.063403], [-0.005958, 5.507509, 27.671853], [0.0, 5.504216, 35.821381], [0.05038, 5.51024, 43.945335], [2.785985, 2.767724, 27.674973], [2.7525, 2.751716, 35.821381], [2.733218, 2.750716, 43.955147], [2.910981, 5.233961, 25.582709], [2.849818, 5.220099, 33.784066], [2.877089, 5.224224, 41.943768], [5.495252, 2.529061, 25.549788], [5.421981, 2.522336, 33.784066], [5.405801, 2.530535, 41.939352], [2.880185, 0.224063, 21.594892], [2.648047, 0.28676, 29.705952], [2.655182, 0.283333, 37.858696], [2.652169, 0.304768, 46.027786], [0.111303, 2.98496, 29.693213], [0.083019, 2.981096, 37.858696], [0.038391, 2.999258, 46.076404]]}}, "run_times": ["r²SCAN relaxation of a strained layer in the DFT code, 4 runs (20 atoms): 41 to 75 s each on 16 vCPUs (Intel Xeon).", "r²SCAN bands and permittivity of a strained layer in the DFT code, 2 runs (20 atoms): 106 to 111 s each on 16 vCPUs (Intel Xeon).", "r²SCAN, HSE06, dielectric-dependent hybrid and spin–orbit levels of a strained layer in the DFT code, 2 runs (20 atoms): 118 to 148 s each on 16 vCPUs (AMD EPYC, Intel Xeon).", "r²SCAN relaxation of the superlattice (120 atoms): 381 s on 16 vCPUs (Intel Xeon)."]}